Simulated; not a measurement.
{"formula": "CsYbP2O7", "space_group": "P2_1/c", "property": "Bader charges", "method": {"name": "r²SCAN, with Bader's analysis of the density", "program": "our DFT code", "known_error": "In our tests on over 100 crystals, our DFT code's and VASP's mean charges of an element differed by 0.01 e in the median, and by about 0.3 e at most, in perchlorates, where our DFT code's match a calculation with all the electrons."}, "notes": ["Sites are numbered by element in the order of the structure's list, and are given only where an element's atoms differ by 0.05 e or more.", "A Bader charge is not an oxidation state: in a salt it's usually smaller, and in an alloy it also counts how the atoms share the space.", "Our own script averages the atoms' charges, and gives any maximum of the density on a bond between two like atoms of a non-metal or metalloid to those atoms.", "The values leave out spin–orbit coupling.", "The remaining notes are on the crystal's structure and ground state.", "r²SCAN binds trivalent Yb too weakly, by about 0.6 eV for each Yb atom beyond its usual error, and divalent YbCl₂ by 0.4, in our tests against measurement. It also puts Yb's filled 4f levels too high, which narrows the gap of a compound of divalent Yb or closes it.", "Beside the open 4f shell of trivalent Ce, Eu or Yb, the gap in r²SCAN usually opens at the 4f levels, and was 4 to 8 times too narrow in our tests on five oxides.", "With spin–orbit coupling a gap in r²SCAN is usually too narrow, so it needn't be nearer the real one than the gap without.", "r²SCAN can choose the wrong magnetic order, or give one to a crystal that really has none."], "caution": "The crystal's structure or ground state is in some doubt; see the notes after the results.", "values": {"mean_charges_e": {"Cs": 0.91, "Yb": 2.3, "P": 3.88, "O": -1.57}, "charges_of_unlike_sites_e": {"O1": -1.56, "O2": -1.56, "O3": -1.56, "O4": -1.61, "O5": -1.56, "O6": -1.56, "O7": -1.55}, "mean_basin_volumes_Å3": {"Cs": 36.6, "Yb": 12.3, "P": 2.8, "O": 17.2}}, "structure": {"cell": {"a": 7.88, "b": 10.805, "c": 8.756, "beta": 104.29}, "sites": [["Cs", "4e", 0.1976, 0.1908, 0.0512], ["Yb", "4e", 0.2369, 0.5997, 0.2545], ["P", "4e", 0.1314, 0.5961, 0.8235], ["P", "4e", 0.4276, 0.6298, 0.6835], ["O", "4e", -0.0021, 0.4974, 0.2704], ["O", "4e", 0.0863, 0.7267, 0.7607], ["O", "4e", 0.1519, 0.5864, 0.9986], ["O", "4e", 0.3193, 0.5597, 0.7933], ["O", "4e", 0.3295, 0.6046, 0.5148], ["O", "4e", 0.3917, 0.0717, 0.7712], ["O", "4e", 0.4378, 0.734, 0.2281]], "relaxed_in": "r²SCAN", "starting_structure": "a measured one from the Crystallography Open Database"}, "ground_state": {"method": "r²SCAN", "program": "our DFT code", "energy_above_hull_meV_per_atom": 0, "magnetic_order": "ferromagnetic", "kind_of_order_is_decided_in_this_method": false}, "notes_on_the_results": {"notes": ["The basins leave out 3% of the cell, where the density is under 0.001 electrons per bohr³.", "The remaining notes are on the crystal's structure and ground state.", "The magnetic order is undecided, since the lowest states are too close to rank with confidence.", "The ground state's band edges weren't searched for again with spin–orbit coupling, so its gap with that may be too wide."]}, "run_times": {"this_property": ["Our DFT code, r²SCAN single point with Bader charges (44 atoms, 60 k-points, spin-polarised): 8.2 min on 32 vCPUs (AMD EPYC)."]}}